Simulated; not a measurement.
{"film": "amorphous In–Zn oxide (In:Zn = 1:1)", "defect": "two H in an oxygen vacancy", "method": "Plane-wave PAW DFT in VASP 6.6.1, with the potentials In_d, Ga_d_GW, Zn, O and H, at 450 eV, in a periodic amorphous cell of about 72 metal atoms, made self-consistent at the one k-point (¼, ¼, ¼). Each run begins with a rough one in PBEsol, which in a charged cell gives a BRMIX warning, as it starts from neutral atoms. Every run is a single point at a structure that r²SCAN relaxed in our DFT code, in a cell that a learned potential had quenched. A defect's structure is a minimum from a search about one site. It needn't be the lowest there, nor its charge the stable one. The cell has one defect for about 100 O, and a uniform background cancels any charge. Its O are matched to the perfect film's by the least movement, which also names any vacant site, and a distance from the defect is from the nearest of that site and its H. r²SCAN and LAK are meta-GGAs, and HSE06 is a screened hybrid. A quadrupole coupling, as NMR sees it, is C_Q = eQV_zz/h, where V_zz is the largest principal value in size of the electric field gradient at the nucleus, with the atoms at rest and no spin. η is that tensor's asymmetry, from 0 to 1, and near 1 the sign of C_Q means little. Q is 2.85783 for ²H, −25.58 for ¹⁷O, 772 for ¹¹⁵In, 107 for ⁷¹Ga and 122 for ⁶⁷Zn, in mb (Pyykkö, Mol. Phys. 116, 1328, 2018), the last good to 8%. The cores are frozen, so their polarisation is left out. The atoms described are any H, any hydroxyl's O, the nearest metal to any H on metal and, where electrons are trapped, the nearby metal or pair of metals whose spheres gain most s electrons in r²SCAN. Beside an H, those must also match the metals that hold the electrons in our DFT code. If that leaves no O or no metal, the most changed one is added, which is that within 4 Å whose 1s level the defect moves most, up or down. In, Ga and Zn count as bonded to O within 2.65, 2.35 and 2.5 Å, and to H within 2.45, 2.2 and 2.25, and H to O within 1.3.", "film's_making": "The film is modelled by 7 cubic, periodic and stoichiometric cells of 162 atoms, with no surface and no hydrogen of their own. A learned potential cooled each from a melt, at 10 K/ps from 1,900 to 700 K, at no pressure. 5 more of this film's cells were dropped for beginning to crystallise. r²SCAN relaxed the cells to zero pressure, though a cube keeps a shear stress of about 1 GPa, and aged them: it put a vacancy (neutral, and +2) or a proton at each O, or a hydride beside each metal atom, relaxed, undid that and relaxed again, and kept any form that was over 0.04 eV lower with no O–O or metal–metal bond. A wider search can still find lower ones. A sputtered or ALD film isn't made so, and its structure may differ.", "known_errors": "Against PySCF's r²SCAN with all electrons in 11 small molecules, the gradients at In, Ga and Zn were on average 10 to 12% too small with the usual potentials, and 2 to 4% with semicore ones, which free the next s and p shells. With either they were about 4% too small at O, and 3% too large at H. In four cells of amorphous InGaZnO₄, semicore potentials raised In's by 10%, Ga's by 9% and Zn's by 4%. No value here is corrected for that. In five defects' cells with the usual potentials, a cutoff of 600 eV or four k-points moved an element's in r²SCAN by under 1% on average. No larger cell was tried, and no second code has repeated a film.", "lab_check": "Against seven measured couplings of Zn, Ga and O in crystalline oxides and hydroxides, r²SCAN's median miss was 20%, which misses our bar of 15%, LAK's 20% and HSE06's 18%. r²SCAN's were 20 to 26% too small at three Ga, 43% at the one Zn, and up to 17% too large at three O. With semicore potentials, which we tried afterwards, its median miss was 18%. We found none at In or H, or in a film.", "series": "Quadrupole couplings: pairs of H in oxygen vacancies in amorphous In–Zn oxide (In:Zn = 1:1)", "cell": {"name": "cell 1, site 97", "atoms_with_no_defect": "In36 Zn36 O90", "side_Å": 12.82, "film's_density_g/cm³": 6.32}, "charge": "0", "hydrogen_is": "two H on metals", "metals_about_the_vacant_site_in_the_perfect_film": "In2Zn", "atoms_within_4_Å_of_the_defect_or_described_below,_by_their_numbers_in_this_cell,_xyz_in_Å": "the vacant site: 0.66 -0.22 -1.76; H 161: 0.00 0.00 0.00; H 162: 1.39 -0.62 -2.03; Zn 57: -0.87 0.70 -1.16; In 21: 0.87 -2.12 -1.16; Zn 37: 0.58 1.20 1.37; In 34: 2.02 1.38 -1.98; O 158: -0.78 0.55 -3.31; O 117: 3.81 0.06 -1.65; O 151: 2.24 1.44 0.15; O 79: -1.39 2.04 1.17; O 90: 0.32 -2.63 0.78; O 140: -1.28 -2.21 -1.78; O 82: 0.55 -0.08 2.76; O 92: -2.38 -0.77 1.31; O 102: -0.11 2.49 -1.52; Zn 38: 3.95 -1.84 -1.56; O 78: 1.78 1.52 -4.02; In 20: -0.77 -1.60 2.39; O 81: 1.02 -3.54 -2.80; O 160: -2.75 0.17 -1.29; In 16: 0.51 0.04 -4.89; Zn 43: -2.61 -1.72 -0.37; O 72: 2.78 -3.12 -0.63; O 145: 2.08 -1.22 -5.13; In 28: -2.26 -0.94 -3.25; Zn 51: -0.71 2.57 -3.35; In 24: -3.30 1.11 0.88; O 111: 3.87 -3.00 -3.17; In 9: 2.24 -3.22 -4.62; O 124: 1.15 2.98 2.16; Zn 42: 4.16 1.03 0.15; In 25: -1.19 3.72 -0.08", "about_this_form": ["The film doesn't go back once this defect is undone, so its changes include a lasting rearrangement."], "nuclei": [{"nucleus": "²H of atom 161", "is": "an H on metal", "neighbours_(and_how_many_O_each_metal_has)": "Zn at 1.61 Å (3 O), Zn at 1.91 Å (4 O); nearest O at 2.67 and 2.73 Å", "C_Q_MHz": {"r²SCAN": 0.051, "LAK": 0.052, "HSE06": 0.052}, "η": {"r²SCAN": 0.51, "LAK": 0.52, "HSE06": 0.54}}, {"nucleus": "²H of atom 162", "is": "an H on metal", "neighbours_(and_how_many_O_each_metal_has)": "In at 1.80 Å (4 O), In at 2.10 Å (5 O); nearest O at 2.54 and 2.78 Å", "C_Q_MHz": {"r²SCAN": 0.063, "LAK": 0.066, "HSE06": 0.065}, "η": {"r²SCAN": 0.08, "LAK": 0.07, "HSE06": 0.08}}, {"nucleus": "¹⁷O of atom 102", "is": "the most changed O within 4 Å", "neighbours_(and_how_many_O_each_metal_has)": "Zn at 1.93 Å (4 O), Zn at 1.98 Å (3 O), In at 2.18 Å (5 O), In at 2.44 Å (5 O)", "from_the_defect_Å": 2.83, "in_the_perfect_film": "Zn at 1.87 Å (4 O), Zn at 2.00 Å (4 O), In at 2.23 Å (5 O), In at 2.40 Å (6 O)", "moved_from_there_Å": 0.2, "in_the_perfect_film_in_r²SCAN": {"C_Q_MHz": -1.87, "η": 0.84}, "C_Q_MHz": {"r²SCAN": 2.02, "LAK": 1.91, "HSE06": 2.13}, "η": {"r²SCAN": 0.68, "LAK": 0.63, "HSE06": 0.79}}, {"nucleus": "⁶⁷Zn of atom 57", "is": "the nearest metal to an H on metal", "neighbours": "O at 1.96, 1.98 and 2.15 Å; H at 1.61 Å; nearest metal Zn at 2.89 Å", "from_the_defect_Å": 1.61, "in_the_perfect_film": "O at 1.95, 1.96, 2.00 and 2.04 Å; nearest metal Zn at 3.03 Å", "moved_from_there_Å": 0.15, "in_the_perfect_film_in_r²SCAN": {"C_Q_MHz": 25.4, "η": 0.34}, "C_Q_MHz": {"r²SCAN": 33.0, "LAK": 33.7, "HSE06": 33.6}, "η": {"r²SCAN": 0.22, "LAK": 0.23, "HSE06": 0.23}}, {"nucleus": "¹¹⁵In of atom 21", "is": "the nearest metal to an H on metal", "neighbours": "O at 2.08, 2.18, 2.22 and 2.24 Å; H at 1.80 Å; nearest metal Zn at 3.00 Å", "from_the_defect_Å": 1.8, "in_the_perfect_film": "O at 2.05, 2.09, 2.15, 2.19 and 2.28 Å; nearest metal Zn at 2.96 Å", "moved_from_there_Å": 0.1, "in_the_perfect_film_in_r²SCAN": {"C_Q_MHz": 185, "η": 0.68}, "C_Q_MHz": {"r²SCAN": -227, "LAK": -227, "HSE06": -233}, "η": {"r²SCAN": 0.17, "LAK": 0.16, "HSE06": 0.18}}], "other_atoms_within_4_Å": {"columns": "the atom (and its neighbours), its distance from the defect in Å, C_Q in MHz in the perfect film in r²SCAN, the same here in r²SCAN, LAK and HSE06, and η here in r²SCAN", "rows": ["Zn 37 (4 O and 1 H, was 4 O) 1.91 -21.1 -14.2 -14.3 -14.7 0.49", "In 34 (5 O and 1 H, was 6 O) 2.10 179 -314 -313 -334 0.93", "O 158 (In2Zn2, was In3Zn) 2.25 2.76 2.78 2.56 2.94 0.48", "O 117 (In2Zn2) 2.54 -2.32 -2.30 -2.17 -2.34 0.67", "O 151 (In2Zn2) 2.67 -1.38 1.20 1.10 1.21 0.58", "O 79 (In3Zn, was In2Zn2) 2.73 -2.25 2.02 1.95 2.03 0.40", "O 90 (In3Zn) 2.77 -2.11 -2.18 -1.99 -2.36 0.49", "O 140 (In2Zn2) 2.78 2.61 2.13 2.01 2.23 0.31", "O 82 (InZn2) 2.82 3.89 3.85 3.39 4.17 0.06", "O 92 (In2Zn2) 2.83 2.80 2.63 2.47 2.75 0.53", "Zn 38 (4 O) 2.87 -18.1 -19.6 -19.8 -20.3 0.67", "O 78 (In3, was In3Zn) 2.95 2.92 5.23 4.83 5.51 0.49", "In 20 (6 O) 2.98 -69 103 102 110 0.81", "O 81 (In3Zn) 3.04 1.80 1.77 -1.63 -1.93 1.00", "O 160 (In2Zn3) 3.04 1.30 1.34 1.27 1.43 0.42", "In 16 (5 O) 3.06 -296 241 237 252 0.69", "Zn 43 (4 O) 3.14 32.9 29.1 29.6 29.5 0.02", "O 72 (In3Zn) 3.19 2.74 2.40 2.35 2.42 0.83", "O 145 (In3) 3.23 5.30 5.45 5.02 5.74 0.39", "In 28 (6 O) 3.35 93 -161 -161 -167 0.88", "Zn 51 (4 O) 3.50 -33.8 -26.5 -26.9 -27.8 0.62", "In 24 (6 O) 3.59 123 220 220 230 0.26", "O 111 (In3Zn) 3.61 1.84 1.80 1.62 1.95 0.24", "In 9 (6 O) 3.76 149 151 149 160 0.44", "O 124 (In2Zn, was In3Zn) 3.85 -2.46 -3.37 -3.10 -3.62 0.87", "Zn 42 (4 O) 3.89 24.1 23.0 23.6 23.5 0.37", "In 25 (5 O) 3.91 -258 -208 -208 -222 0.19"]}, "run_times": ["r²SCAN ground state, with core levels and field gradients, in VASP, 2 runs (162 to 163 atoms): 429 to 546 s each on 16 vCPUs (AMD EPYC, Intel Xeon).", "LAK ground state, with core levels and field gradients, in VASP (163 atoms): 467 s on 16 vCPUs (AMD EPYC).", "HSE06 ground state, with core levels and field gradients, in VASP (163 atoms): 3,148 s on 16 vCPUs (Intel Xeon)."]}